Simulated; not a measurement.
{"formula": "Ag2CO3", "space_group": "P2_1/m", "property": "point defect", "of": {"defect": "interstitial Ag"}, "method": {"name": "HSE06 supercell at one k-point, with the atoms held where r²SCAN left them after a search in PBEsol, and corrected for its size", "program": "VASP 6.6.1, with our DFT code for the band gap and the permittivities, and pydefect 0.10.1 for the correction"}, "notes": ["Charges from +3 to −1 were calculated, in a supercell of 72 atoms whose images lie 9.8 Å apart. There, at one mean-value k-point, away from Γ, VASP relaxed ten defect structures with PBEsol, and then, with r²SCAN, the best at each charge that the defect held. A relaxation stops, often at its first step in the second functional, once it is predicted to gain under 4 meV more in the first or 8 meV in the second, and that gain is counted. One that runs out of steps may have up to 50 meV left. The size correction (after Kumagai and Oba) uses a static permittivity taken as 8.9 to 16.7 by axis. In our DFT code's perturbation theory with r²SCAN a polar vibration is too near zero in frequency to fix the permittivity, and that vibration is taken as real and very soft.", "Where Ag has a partly filled d or f shell, its levels are less sure, since its structures and spins come from semilocal functionals, and a hybrid too can misplace such a shell.", "Only its likeliest places were calculated, so a lower one may have been missed. Only the nearest neighbours are listed, so longer bonds may be left out.", "The remaining notes are on the crystal's structure and ground state.", "r²SCAN puts Cu's and Ag's filled d levels too high, so such a compound's gap is typically 0.8 to 1.5 eV too narrow, and can close."], "caution": "Some of these results are doubtful; see the notes after them.", "structure": {"cell": {"a": 3.182, "b": 9.643, "c": 4.901, "beta": 93.57}, "sites": [["Ag", "4f", 0.2359, 0.0716, 0.2007], ["C", "2e", 0.7958, 0.25, 0.715], ["O", "2e", 0.9721, 0.25, 0.9607], ["O", "4f", 0.2915, 0.6348, 0.4066]], "relaxed_in": "r²SCAN", "starting_structure": "a measured one from the Crystallography Open Database"}, "values": {"host_band_gap_eV": 1.88, "stable_charges": null, "transition_levels": [{"charges": "+1/-1", "above_valence_band_eV": null, "below_conduction_band_eV": null}]}, "ground_state": {"method": "r²SCAN", "program": "our DFT code", "energy_above_hull_meV_per_atom": 0, "magnetic_order": "none"}, "notes_on_the_results": {"notes": ["VASP then ran HSE06 on two of the defect's structures and on the perfect cell, with the atoms held. Those are the states that were stable in r²SCAN or might become so, with any other spin that lay lowest in PBEsol but that neither of the two could hold, and the hybrid hasn't tested any other charge. The valence-band top is the perfect cell's highest level, moved by r²SCAN's step from its k-point to the true top, and the gap of 1.9 eV is HSE06's by our DFT code.", "As the Fermi level rises through the gap, the defect's charge seems to go from +1 to −1. (+1/−1) isn't settled: at a charge of 0, the search for a trapped electron found only one that has at most a quarter of its orbital on any one atom, and whose depth this method can't give. Whatever that state's energy, the charges +1 and −1 cross 1.44 eV above the valence-band top and 0.44 eV below the conduction-band bottom, so the donor level is at least that deep. The charge of −1 may not be stable at all, since the state at a charge of 0 may lie lower.", "Counting from the valence-band top, the study from r²SCAN's energies, in the same gap, has (+1/−1) unsettled at 1.43 eV.", "At a charge of +1, it has 2 O at 2.11 Å, and one Ag atom has moved 0.9 Å away from it. At a charge of −1, it has 3 O at 2.35 to 2.79 Å, 2 C at 2.55 to 2.70 Å and 4 Ag at 2.64 to 2.78 Å, and 2 O atoms have moved 0.9 to 1.1 Å away from it."], "on_the_method": {"known_error": "This sort of defect wasn't checked systematically, but donors' levels deeper than 0.1 eV were 0.3 eV from measured ones on average, and anion vacancies' 0.5 eV."}}, "run_times": {"this_property": ["Our DFT code, r²SCAN single point (12 atoms, 56 k-points): 8 s on 4 vCPUs (Intel Xeon 6975P-C).", "Our DFT code, HSE06 single point with band energies (12 atoms, 108 k-points, bands at 5 k-points): 65 s on 16 vCPUs (AMD EPYC).", "Our DFT code, r²SCAN single point with band energies (12 atoms, 135 k-points, bands at 4 k-points): 7 s on 4 vCPUs (Intel Xeon).", "Our DFT code, r²SCAN DFPT Γ-point phonons, permittivity and Born charges with their ground state (12 atoms, 96 k-points, further k-points of its own for the field's response): 5.8 min on 4 vCPUs (Intel Xeon Platinum 8375C).", "Our DFT code, r²SCAN DFPT Γ-point phonons with their ground state (12 atoms, 432 k-points): 5 s on one H100 GPU.", "pydefect, finite-size charge corrections, 15 runs: 2 to 3 s each on 4 vCPUs (AMD EPYC), summing to 38 s.", "Its runs, timed or not, include those on the perfect crystal, and the semilocal search for the defect's structures."]}}